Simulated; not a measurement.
{"formula": "ZrZn2", "space_group": "Fd-3m", "property": "sound speeds, the Debye temperature, and rough estimates of the thermal conductivity", "method": {"name": "Christoffel's equation for sound, starting from the crystal as relaxed in vdW-DF3-opt2", "program": "VASP 6.6.1", "run_in": "vdW-DF3-opt2", "by_quantity": ["Debye temperature, longitudinal speed of sound, transverse speed of sound: vdW-DF3-opt2, from the elastic constants"], "in_general": "The elastic constants, from strained cells in the ground state's own method, give the speeds and the Debye temperature. Cahill's model gives the conductivity of a glass, and Slack's formula a rough one for the crystal, with no scattering calculated and the anharmonicity guessed from Poisson's ratio. In our test on 51 measured crystals, with r²SCAN's elastic constants, Slack's was typically off by a factor of 2.6, either way. The ground state's own program gives the stresses. Our own scripts fit the elastic constants to them, and apply the published formulas."}, "structure": {"origin_choice": 2, "cell": {"a": 7.334}, "sites": [["Zr", "8a", 0.125, 0.125, 0.125], ["Zn", "16d", 0.5, 0.5, 0.5]], "relaxed_in": "vdW-DF3-opt2", "starting_structure": "a measured one from the Crystallography Open Database"}, "values": {"longitudinal_sound_speed_of_a_polycrystal_in_km/s": 5.08, "shear_sound_speed_of_a_polycrystal_in_km/s": 2.85, "Debye_mean_of_the_sound_speeds_in_km/s": 3.17, "highest_sound_speed_in_any_direction_in_km/s": 5.09, "lowest_sound_speed_in_any_direction_in_km/s": 2.82, "acoustic_impedance_of_a_polycrystal_in_MRayl": 37.9, "Debye_temperature_from_the_elastic_constants_in_K": 371, "least_lattice_thermal_conductivity_at_300_K_by_Cahill's_model_in_W/(m_K)": 0.84, "lattice_thermal_conductivity_at_300_K_by_Slack's_formula_in_W/(m_K)": null}, "notes_on_the_results": {"notes": ["Sound, from the elastic constants by VASP's vdW-DF3-opt2: in a polycrystal 5.08 km/s lengthwise and 2.85 in shear, from a bulk modulus of 112 GPa, a shear modulus of 60.5 GPa and a density of 7.48 g/cm³. Its acoustic impedance is 37.9 MRayl.", "The three waves' speeds in km/s are 5.06, 2.86 and 2.86 along a. Over all directions they range from 2.82 to 5.09.", "Debye temperature: 371 K, from a mean speed of 3.17 km/s, which is over the single crystal's directions and weights the slowest waves most.", "Cahill's model gives 0.84 W/(m K) at 300 K for the conductivity that its lattice would have as a glass, which is roughly the least that it could have.", "In vdW-DF3-opt2 it is a metal, whose electrons carry and scatter heat, so Slack's estimate is left out."]}, "run_times": {"this_calculation": ["The learned potential PET-OMat, finite-difference Hessian to precondition DFT's relaxation, 3 runs (6 atoms): 1 to 11 s each on 4 vCPUs (AMD EPYC), summing to 22 s.", "VASP, vdW-DF3-opt2 relaxation in a fixed cell for the elastic constants, 3 runs (6 atoms, 13×13×13 k-mesh, spin-polarised): from 2.5 min (1 step) to 14 min (4 steps) on 16 vCPUs, summing to 28 min.", "Together these used 7.4 vCPU-hours."]}}